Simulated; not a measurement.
{"formula": "Ba6PdAg3", "space_group": "P2_1/c", "property": "magnetic ground state among collinear orders", "method": {"name": "r²SCAN", "program": "dft", "known_error": "On metals with no moment on V to Ni or in an f shell in our tests, it told rightly whether a magnet has a net moment or is an antiferromagnet in 4 of 7, gave moments to 7 of 18 that have no magnetic order, and made weak magnets' moments several times too large. Its competing phases and elements may have used any of our builds. Put on one zero, their energies agreed within 0.13 meV per atom in nine of ten, but about one magnetic run in fifty ended in another state."}, "caution": "Some of these results are doubtful; see the notes after them.", "structure": {"cell": {"a": 8.091, "b": 8.867, "c": 14.246, "beta": 122.81}, "sites": [["Ba", "4e", 0.093, 0.0461, 0.2434], ["Ba", "4e", 0.2392, 0.6878, 0.0742], ["Ba", "4e", 0.3845, 0.1726, 0.0674], ["Pd", "2a", 0, 0, 0], ["Ag", "2d", 0.5, 0, 0.5], ["Ag", "4e", 0.3085, 0.1119, 0.7583]], "relaxed_in": "r²SCAN", "starting_structure": "a calculated one from the Alexandria database"}, "values": {"magnetic_order": "ferromagnetic", "kind_of_order_is_decided_in_this_method": false, "net_moment_μB_per_formula_unit": 0.38, "magnetisation_T": 0.01, "spin_polarisation_at_fermi_level_percent": -7}, "ground_state": {"method": "r²SCAN", "program": "dft", "energy_above_hull_meV_per_atom": 46}, "notes_on_the_results": {"notes": ["The polarisation is averaged over about 0.1 eV, and is negative since it favours the minority spin.", "The magnetic order is undecided, since a rougher run with opposed spins, which are slight within the atomic spheres, ended near or below parallel spins and wasn't followed up. The values are for the lowest of the other states. The moment lies between the atoms. DFT often gives a metal weak moments that the real one lacks, so this one's may not be real.", "No state is clearly lower than this one, of those found from nine collinear starts. One rougher run, whose opposed spins are slight within the atomic spheres, ended 2.7 meV per magnetic atom above parallel spins, and isn't counted among the other states. The atoms that count as magnetic here are 1/3 of the Ba."]}}